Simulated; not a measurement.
{"material": "amorphous B₁O₀.₆N₀.₆ on GaN", "family": "amorphous insulators on GaN and silicon carbide", "design": {"channel": "GaN", "host": "B", "guest": null, "share": 0.2, "nitrogen": 0.5}, "what": "one periodic stack of amorphous B₁O₀.₆N₀.₆ and GaN(0001), with two interfaces", "formula": "Ga120B69H18N165O45", "method": "Quenched from the melt with the learned potential PET-MAD, and partly relaxed in r²SCAN with the channel's inner planes held. The barriers use this stack's line-up, HSE06 edges for the channel, and dielectric-dependent PBE0 edges for the vibrating glass. The channel is two mirrored halves, whose backs are capped with hydrogen and face each other across a gap.", "check_against_measurements": {"summary": "Barriers for holes were compared with 18 photoemission values from three groups, mostly of simple oxides on GaN. A change of insulator within one group's values was 0.63 eV off, against 1.03 eV for predicting no change, but among the metal oxides alone it was hardly better than predicting no change. Barriers for electrons failed the same check (1.6 eV off, no better than no change), and oxynitrides, the interface's own dipole and the other properties are unchecked.", "properties": {"barrier for holes": {"bar": "missed, with an error in a change of 0.63 eV, where 0.5 was allowed and predicting no change gives 1.03", "least_change_taken_as_resolved": "0.65 eV"}}, "failed": {"barrier for electrons": "an error in a change of 1.63 eV, against a bar of 0.50 and 1.60 for predicting no change"}}, "known_limit": "Against 12 measured cases on GaN and SiC, ten of this method's conduction edges were within about 0.8 eV, as often high as low. MgO's was about 3 eV too low, and that of an oxide of Al and Ti 1.5 eV too high. So a change in the barrier for electrons between insulators was no better than predicting none.", "caveats": ["By our own rule, a cell is partly crystallised if its cations' strongest Bragg peak is over half a perfect crystal's. Glassy ones have 0.15 to 0.4 of it, and some lie between.", "The hybrid's gaps of these glasses can miss those of real films by about 2 eV either way. Silica's is 9.9 eV against a measured 8.9 (Afanas'ev and Stesmans, 2000), and MgO's barriers on GaN are 2.3 eV for holes and 0.1 for electrons, against a measured 1.2 and 2.8 (Supardan and colleagues, 2019)."], "quench_ps": 13.8, "partly_crystallised": false, "strongest_bragg_peak_of_the_cations": 0.134, "barriers_ev": {"electrons": null, "holes": null}, "r2scan_gap_at_one_k_point_ev": 0.074, "largest_force_left_ev_angstrom": 0.19, "structure_from_learned_potential": {"lattice_angstrom": [[9.567, 5.524, 0.0], [-9.567, 5.524, 0.0], [0.0, 0.0, 49.569]], "sites_fractional": [["Ga", 0.0033, 0.5012, 0.5591], ["Ga", 0.1711, 0.839, 0.5665], ["Ga", 0.0072, 0.0167, 0.5649], ["Ga", 0.1651, 0.3158, 0.5648], ["Ga", 0.3342, 0.6653, 0.5647], ["Ga", 0.3389, 0.1708, 0.5625], ["Ga", 0.5051, 0.5042, 0.5638], ["Ga", 0.6695, 0.8355, 0.5641], ["Ga", 0.502, 0.9996, 0.5645], ["Ga", 0.6664, 0.3364, 0.5665], ["Ga", 0.8394, 0.674, 0.5663], ["Ga", 0.8358, 0.1721, 0.5689], ["N", 0.1683, 0.67, 0.5523], ["N", 0.339, 0.0021, 0.5521], ["N", 0.1741, 0.1656, 0.5483], ["N", 0.3304, 0.4941, 0.5551], ["N", 0.5016, 0.8332, 0.5523], ["N", 0.5048, 0.3386, 0.5518], ["N", 0.6709, 0.6696, 0.5511], ["N", 0.8347, 0.007, 0.5537], ["N", 0.6695, 0.1698, 0.5551], ["N", 0.8368, 0.5035, 0.5531], ["N", 0.005, 0.8428, 0.555], ["N", 0.0052, 0.3339, 0.5532], ["Ga", 0.168, 0.6687, 0.5125], ["Ga", 0.334, 0.0002, 0.513], ["Ga", 0.1674, 0.1663, 0.511], ["Ga", 0.3328, 0.4987, 0.5136], ["Ga", 0.5008, 0.8337, 0.5129], ["Ga", 0.5005, 0.3339, 0.5128], ["Ga", 0.6675, 0.6672, 0.5127], ["Ga", 0.8337, 0.0011, 0.5138], ["Ga", 0.6676, 0.1673, 0.5141], ["Ga", 0.832, 0.5007, 0.513], ["Ga", 0.0008, 0.8349, 0.5142], ["Ga", 0.0003, 0.3315, 0.5129], ["N", 0.0, 0.5, 0.5007], ["N", 0.1667, 0.8333, 0.5007], ["N", 0.0, 0.0, 0.5007], ["N", 0.1667, 0.3333, 0.5007], ["N", 0.3333, 0.6667, 0.5007], ["N", 0.3333, 0.1667, 0.5007], ["N", 0.5, 0.5, 0.5007], ["N", 0.6667, 0.8333, 0.5007], ["N", 0.5, 0.0, 0.5007], ["N", 0.6667, 0.3333, 0.5007], ["N", 0.8333, 0.6667, 0.5007], ["N", 0.8333, 0.1667, 0.5007], ["Ga", 0.0, 0.5, 0.4612], ["Ga", 0.1667, 0.8333, 0.4612], ["Ga", 0.0, 0.0, 0.4612], ["Ga", 0.1667, 0.3333, 0.4612], ["Ga", 0.3333, 0.6667, 0.4612], ["Ga", 0.3333, 0.1667, 0.4612], ["Ga", 0.5, 0.5, 0.4612], ["Ga", 0.6667, 0.8333, 0.4612], ["Ga", 0.5, 0.0, 0.4612], ["Ga", 0.6667, 0.3333, 0.4612], ["Ga", 0.8333, 0.6667, 0.4612], ["Ga", 0.8333, 0.1667, 0.4612], ["N", 0.1667, 0.6667, 0.4483], ["N", 0.3333, 1.0, 0.4483], ["N", 0.1667, 0.1667, 0.4483], ["N", 0.3333, 0.5, 0.4483], ["N", 0.5, 0.8333, 0.4483], ["N", 0.5, 0.3333, 0.4483], ["N", 0.6667, 0.6667, 0.4483], ["N", 0.8333, 1.0, 0.4483], ["N", 0.6667, 0.1667, 0.4483], ["N", 0.8333, 0.5, 0.4483], ["N", 0.0, 0.8333, 0.4483], ["N", 1.0, 0.3333, 0.4483], ["Ga", 0.1667, 0.6667, 0.4088], ["Ga", 0.3333, 1.0, 0.4088], ["Ga", 0.1667, 0.1667, 0.4088], ["Ga", 0.3333, 0.5, 0.4088], ["Ga", 0.5, 0.8333, 0.4088], ["Ga", 0.5, 0.3333, 0.4088], ["Ga", 0.6667, 0.6667, 0.4088], ["Ga", 0.8333, 1.0, 0.4088], ["Ga", 0.6667, 0.1667, 0.4088], ["Ga", 0.8333, 0.5, 0.4088], ["Ga", 0.0, 0.8333, 0.4088], ["Ga", 1.0, 0.3333, 0.4088], ["N", 0.0, 0.5, 0.3959], ["N", 0.1667, 0.8333, 0.3959], ["N", 0.0, 0.0, 0.3959], ["N", 0.1667, 0.3333, 0.3959], ["N", 0.3333, 0.6667, 0.3959], ["N", 0.3333, 0.1667, 0.3959], ["N", 0.5, 0.5, 0.3959], ["N", 0.6667, 0.8333, 0.3959], ["N", 0.5, 0.0, 0.3959], ["N", 0.6667, 0.3333, 0.3959], ["N", 0.8333, 0.6667, 0.3959], ["N", 0.8333, 0.1667, 0.3959], ["Ga", 0.0, 0.5, 0.3565], ["Ga", 0.1667, 0.8333, 0.3565], ["Ga", 0.0, 0.0, 0.3565], ["Ga", 0.1667, 0.3333, 0.3565], ["Ga", 0.3333, 0.6667, 0.3565], ["Ga", 0.3333, 0.1667, 0.3565], ["Ga", 0.5, 0.5, 0.3565], ["Ga", 0.6667, 0.8333, 0.3565], ["Ga", 0.5, 0.0, 0.3565], ["Ga", 0.6667, 0.3333, 0.3565], ["Ga", 0.8333, 0.6667, 0.3565], ["Ga", 0.8333, 0.1667, 0.3565], ["N", 0.1667, 0.6667, 0.3435], ["N", 0.3333, 1.0, 0.3435], ["N", 0.1667, 0.1667, 0.3435], ["N", 0.3333, 0.5, 0.3435], ["N", 0.5, 0.8333, 0.3435], ["N", 0.5, 0.3333, 0.3435], ["N", 0.6667, 0.6667, 0.3435], ["N", 0.8333, 1.0, 0.3435], ["N", 0.6667, 0.1667, 0.3435], ["N", 0.8333, 0.5, 0.3435], ["N", 0.0, 0.8333, 0.3435], ["N", 1.0, 0.3333, 0.3435], ["H", 0.3333, 1.0, 0.323], ["H", 0.1667, 0.1667, 0.323], ["H", 0.3333, 0.5, 0.323], ["H", 0.5, 0.8333, 0.323], ["H", 0.6667, 0.6667, 0.323], ["H", 0.6667, 0.1667, 0.323], ["H", 0.8333, 0.5, 0.323], ["H", 0.0, 0.8333, 0.323], ["H", 1.0, 0.3333, 0.323], ["Ga", 0.0029, 0.4961, 0.0035], ["Ga", 0.1658, 0.834, 0.0033], ["Ga", 0.0028, 0.0017, 0.999], ["Ga", 0.1602, 0.3283, 0.9979], ["Ga", 0.3384, 0.6739, 0.9974], ["Ga", 0.3285, 0.1665, 0.9999], ["Ga", 0.496, 0.4913, 0.0009], ["Ga", 0.6621, 0.8419, 0.9983], ["Ga", 0.4935, 0.0034, 0.0011], ["Ga", 0.6753, 0.3305, 0.0013], ["Ga", 0.8306, 0.6654, 0.0038], ["Ga", 0.8387, 0.1628, 0.0012], ["N", 0.1706, 0.6648, 0.0131], ["N", 0.3315, 0.0051, 0.0149], ["N", 0.1645, 0.1668, 0.0141], ["N", 0.3323, 0.4998, 0.0097], ["N", 0.4987, 0.8373, 0.0129], ["N", 0.5049, 0.3312, 0.0125], ["N", 0.6606, 0.6674, 0.0102], ["N", 0.8324, 0.9919, 0.0131], ["N", 0.6687, 0.1631, 0.0127], ["N", 0.8362, 0.5024, 0.0145], ["N", 0.9952, 0.8314, 0.0131], ["N", 0.0005, 0.3296, 0.0146], ["Ga", 0.1683, 0.6665, 0.0527], ["Ga", 0.3339, 0.0018, 0.0533], ["Ga", 0.1663, 0.1667, 0.0525], ["Ga", 0.3316, 0.4995, 0.0515], ["Ga", 0.4996, 0.8337, 0.0523], ["Ga", 0.4999, 0.3319, 0.0525], ["Ga", 0.6652, 0.6676, 0.0524], ["Ga", 0.8337, 0.9987, 0.0524], ["Ga", 0.667, 0.1657, 0.0526], ["Ga", 0.8338, 0.4998, 0.0537], ["Ga", 0.0001, 0.8347, 0.053], ["Ga", 0.0006, 0.3319, 0.0532], ["N", 0.0, 0.5, 0.0653], ["N", 0.1667, 0.8333, 0.0653], ["N", 0.0, 0.0, 0.0653], ["N", 0.1667, 0.3333, 0.0653], ["N", 0.3333, 0.6667, 0.0653], ["N", 0.3333, 0.1667, 0.0653], ["N", 0.5, 0.5, 0.0653], ["N", 0.6667, 0.8333, 0.0653], ["N", 0.5, 0.0, 0.0653], ["N", 0.6667, 0.3333, 0.0653], ["N", 0.8333, 0.6667, 0.0653], ["N", 0.8333, 0.1667, 0.0653], ["Ga", 0.0, 0.5, 0.1048], ["Ga", 0.1667, 0.8333, 0.1048], ["Ga", 0.0, 0.0, 0.1048], ["Ga", 0.1667, 0.3333, 0.1048], ["Ga", 0.3333, 0.6667, 0.1048], ["Ga", 0.3333, 0.1667, 0.1048], ["Ga", 0.5, 0.5, 0.1048], ["Ga", 0.6667, 0.8333, 0.1048], ["Ga", 0.5, 0.0, 0.1048], ["Ga", 0.6667, 0.3333, 0.1048], ["Ga", 0.8333, 0.6667, 0.1048], ["Ga", 0.8333, 0.1667, 0.1048], ["N", 0.1667, 0.6667, 0.1177], ["N", 0.3333, 1.0, 0.1177], ["N", 0.1667, 0.1667, 0.1177], ["N", 0.3333, 0.5, 0.1177], ["N", 0.5, 0.8333, 0.1177], ["N", 0.5, 0.3333, 0.1177], ["N", 0.6667, 0.6667, 0.1177], ["N", 0.8333, 1.0, 0.1177], ["N", 0.6667, 0.1667, 0.1177], ["N", 0.8333, 0.5, 0.1177], ["N", 0.0, 0.8333, 0.1177], ["N", 1.0, 0.3333, 0.1177], ["Ga", 0.1667, 0.6667, 0.1572], ["Ga", 0.3333, 1.0, 0.1572], ["Ga", 0.1667, 0.1667, 0.1572], ["Ga", 0.3333, 0.5, 0.1572], ["Ga", 0.5, 0.8333, 0.1572], ["Ga", 0.5, 0.3333, 0.1572], ["Ga", 0.6667, 0.6667, 0.1572], ["Ga", 0.8333, 1.0, 0.1572], ["Ga", 0.6667, 0.1667, 0.1572], ["Ga", 0.8333, 0.5, 0.1572], ["Ga", 0.0, 0.8333, 0.1572], ["Ga", 1.0, 0.3333, 0.1572], ["N", 0.0, 0.5, 0.1701], ["N", 0.1667, 0.8333, 0.1701], ["N", 0.0, 0.0, 0.1701], ["N", 0.1667, 0.3333, 0.1701], ["N", 0.3333, 0.6667, 0.1701], ["N", 0.3333, 0.1667, 0.1701], ["N", 0.5, 0.5, 0.1701], ["N", 0.6667, 0.8333, 0.1701], ["N", 0.5, 0.0, 0.1701], ["N", 0.6667, 0.3333, 0.1701], ["N", 0.8333, 0.6667, 0.1701], ["N", 0.8333, 0.1667, 0.1701], ["Ga", 0.0, 0.5, 0.2096], ["Ga", 0.1667, 0.8333, 0.2096], ["Ga", 0.0, 0.0, 0.2096], ["Ga", 0.1667, 0.3333, 0.2096], ["Ga", 0.3333, 0.6667, 0.2096], ["Ga", 0.3333, 0.1667, 0.2096], ["Ga", 0.5, 0.5, 0.2096], ["Ga", 0.6667, 0.8333, 0.2096], ["Ga", 0.5, 0.0, 0.2096], ["Ga", 0.6667, 0.3333, 0.2096], ["Ga", 0.8333, 0.6667, 0.2096], ["Ga", 0.8333, 0.1667, 0.2096], ["N", 0.1667, 0.6667, 0.2225], ["N", 0.3333, 1.0, 0.2225], ["N", 0.1667, 0.1667, 0.2225], ["N", 0.3333, 0.5, 0.2225], ["N", 0.5, 0.8333, 0.2225], ["N", 0.5, 0.3333, 0.2225], ["N", 0.6667, 0.6667, 0.2225], ["N", 0.8333, 1.0, 0.2225], ["N", 0.6667, 0.1667, 0.2225], ["N", 0.8333, 0.5, 0.2225], ["N", 0.0, 0.8333, 0.2225], ["N", 1.0, 0.3333, 0.2225], ["H", 0.3333, 1.0, 0.2431], ["H", 0.1667, 0.1667, 0.2431], ["H", 0.3333, 0.5, 0.2431], ["H", 0.5, 0.8333, 0.2431], ["H", 0.6667, 0.6667, 0.2431], ["H", 0.6667, 0.1667, 0.2431], ["H", 0.8333, 0.5, 0.2431], ["H", 0.0, 0.8333, 0.2431], ["H", 1.0, 0.3333, 0.2431], ["B", 0.9472, 0.3251, 0.6238], ["O", 0.2961, 0.3521, 0.7435], ["B", 0.7596, 0.0988, 0.7491], ["N", 0.9698, 0.4704, 0.7569], ["N", 0.5974, 0.6771, 0.9302], ["B", 0.902, 0.5108, 0.9051], ["B", 0.2214, 0.9335, 0.6235], ["N", 0.0844, 0.881, 0.669], ["N", 0.723, 0.0724, 0.9216], ["B", 0.1823, 0.1154, 0.608], ["B", 0.0232, 0.8559, 0.744], ["B", 0.49, 0.1874, 0.9028], ["B", 0.4294, 0.2819, 0.9477], ["O", 0.4817, 0.9461, 0.6043], ["B", 0.8973, 0.4949, 0.8512], ["O", 0.8511, 0.5389, 0.7893], ["N", 0.9385, 0.9292, 0.74], ["N", 0.5358, 0.4423, 0.9555], ["B", 0.8986, 0.6654, 0.9409], ["N", 0.6573, 0.3794, 0.6029], ["B", 0.3926, 0.4148, 0.7661], ["O", 0.4611, 0.0103, 0.9641], ["N", 0.0782, 0.3264, 0.6305], ["N", 0.0572, 0.8275, 0.7691], ["O", 0.6843, 0.8297, 0.6659], ["N", 0.9273, 0.4326, 0.6338], ["B", 0.9189, 0.9873, 0.8147], ["O", 0.97, 0.2497, 0.922], ["B", 0.7414, 0.0405, 0.949], ["B", 0.0149, 0.2097, 0.6118], ["B", 0.5786, 0.0121, 0.9133], ["B", 0.8817, 0.9234, 0.7142], ["O", 0.8339, 0.8805, 0.9346], ["B", 0.5828, 0.8559, 0.6579], ["B", 0.2586, 0.6468, 0.737], ["O", 0.3824, 0.7162, 0.9606], ["B", 0.5642, 0.8904, 0.7293], ["O", 0.8163, 0.2362, 0.7427], ["O", 0.1954, 0.3856, 0.7057], ["B", 0.095, 0.5493, 0.7734], ["B", 0.0101, 0.8356, 0.6937], ["B", 0.3952, 0.8275, 0.6874], ["B", 0.5436, 0.6492, 0.747], ["N", 0.3373, 0.5101, 0.6483], ["N", 0.7273, 0.3801, 0.9634], ["B", 0.8399, 0.4576, 0.6523], ["O", 0.3149, 0.1717, 0.599], ["N", 0.0491, 0.0234, 0.961], ["B", 0.2197, 0.889, 0.6685], ["O", 0.929, 0.9681, 0.6532], ["B", 0.0205, 0.8756, 0.7914], ["B", 0.8493, 0.4877, 0.7639], ["B", 0.3411, 0.821, 0.6049], ["O", 0.6939, 0.8201, 0.8693], ["B", 0.6957, 0.8118, 0.9398], ["N", 0.8531, 0.1434, 0.9641], ["O", 0.8318, 0.0506, 0.7633], ["O", 0.9464, 0.5706, 0.6669], ["O", 0.7398, 0.4608, 0.7478], ["B", 0.9561, 0.5792, 0.8074], ["O", 0.7865, 0.6245, 0.9596], ["N", 0.6092, 0.5792, 0.733], ["O", 0.2783, 0.7653, 0.8866], ["B", 0.8711, 0.4455, 0.9552], ["N", 0.7925, 0.6562, 0.6043], ["N", 0.9239, 0.6067, 0.835], ["B", 0.5791, 0.7553, 0.8542], ["B", 0.8445, 0.1805, 0.9089], ["B", 0.5676, 0.0307, 0.6262], ["N", 0.4476, 0.5204, 0.6921], ["B", 0.9101, 0.9877, 0.7636], ["B", 0.6756, 0.5151, 0.6051], ["O", 0.8757, 0.7757, 0.8577], ["O", 0.3054, 0.3461, 0.7906], ["N", 0.2741, 0.8952, 0.9259], ["N", 0.9987, 0.8036, 0.9357], ["B", 0.8212, 0.865, 0.8554], ["B", 0.9646, 0.9113, 0.944], ["N", 0.0712, 0.8256, 0.718], ["N", 0.228, 0.5774, 0.7628], ["O", 0.8412, 0.9981, 0.6985], ["B", 0.4387, 0.6756, 0.8277], ["B", 0.4121, 0.2662, 0.8591], ["N", 0.3309, 0.6299, 0.8081], ["N", 0.6426, 0.8872, 0.9576], ["B", 0.6459, 0.3034, 0.6265], ["O", 0.0553, 0.3048, 0.7452], ["N", 0.9018, 0.5428, 0.9306], ["B", 0.8652, 0.3272, 0.8693], ["N", 0.1727, 0.5661, 0.6519], ["B", 0.0357, 0.5406, 0.6515], ["B", 0.1442, 0.8406, 0.9412], ["B", 0.3382, 0.3214, 0.8135], ["B", 0.8265, 0.9157, 0.6739], ["N", 0.8751, 0.9845, 0.8389], ["O", 0.0248, 0.8393, 0.8186], ["N", 0.198, 0.8524, 0.9674], ["N", 0.0855, 0.585, 0.8009], ["N", 0.4486, 0.5757, 0.7681], ["N", 0.6929, 0.3824, 0.6524], ["B", 0.0407, 0.9487, 0.649], ["B", 0.6806, 0.691, 0.6042], ["N", 0.4781, 0.8693, 0.9199], ["B", 0.425, 0.4765, 0.6643], ["B", 0.323, 0.5071, 0.7052], ["N", 0.8836, 0.2052, 0.6056], ["B", 0.3388, 0.8382, 0.9097], ["N", 0.1231, 0.2789, 0.9602], ["B", 0.3421, 0.5987, 0.78], ["N", 0.0838, 0.1548, 0.5961], ["B", 0.6817, 0.4754, 0.9588], ["O", 0.5593, 0.544, 0.6024], ["O", 0.8392, 0.212, 0.8818], ["O", 0.8763, 0.8226, 0.6947], ["B", 0.1896, 0.8058, 0.715], ["B", 0.5712, 0.5355, 0.7057], ["O", 0.62, 0.9799, 0.6445], ["B", 0.6095, 0.4267, 0.667], ["O", 0.8718, 0.3618, 0.8423], ["O", 0.4807, 0.2371, 0.9281], ["N", 0.4297, 0.7697, 0.6637], ["B", 0.4894, 0.8177, 0.9465], ["N", 0.4334, 0.7221, 0.8551], ["O", 0.6241, 0.0157, 0.7421], ["O", 0.6716, 0.8046, 0.601], ["O", 0.3018, 0.9441, 0.646], ["O", 0.6031, 0.1652, 0.6247], ["O", 0.3243, 0.623, 0.7159], ["B", 0.2055, 0.6289, 0.8183], ["O", 0.226, 0.7489, 0.7355], ["O", 0.4964, 0.8904, 0.7062], ["B", 0.951, 0.3381, 0.7471], ["B", 0.1891, 0.4466, 0.6424], ["B", 0.1603, 0.1702, 0.9592], ["O", 0.5772, 0.7821, 0.7387], ["O", 0.5388, 0.0951, 0.9], ["O", 0.5752, 0.7012, 0.8276], ["O", 0.3324, 0.6976, 0.6011], ["O", 0.9844, 0.4593, 0.9667], ["O", 0.2011, 0.6656, 0.8445], ["N", 0.2275, 0.85, 0.6026], ["N", 0.9607, 0.9715, 0.7895], ["B", 0.9825, 0.2293, 0.9497], ["B", 0.1801, 0.3448, 0.7329], ["B", 0.9439, 0.747, 0.8378], ["N", 0.2665, 0.8357, 0.6898], ["B", 0.3248, 0.6333, 0.6556], ["B", 0.6213, 0.4735, 0.7498], ["O", 0.6502, 0.4917, 0.6912], ["N", 0.458, 0.2379, 0.8802], ["O", 0.4931, 0.412, 0.6537], ["N", 0.8926, 0.4658, 0.8804], ["B", 0.55, 0.5585, 0.9412], ["N", 0.3072, 0.2061, 0.9628], ["B", 0.3307, 0.9309, 0.9543], ["N", 0.1291, 0.9942, 0.625], ["O", 0.5088, 0.3881, 0.7648], ["N", 0.3643, 0.2946, 0.8371], ["B", 0.3096, 0.7205, 0.8634]]}, "structure_after_r2scan": {"lattice_angstrom": [[9.567, 5.524, 0.0], [-9.567, 5.524, 0.0], [0.0, 0.0, 49.569]], "sites_fractional": [["Ga", 0.0009, 0.5001, 0.5604], ["Ga", 0.1661, 0.8362, 0.5668], ["Ga", 0.0035, 0.0161, 0.5654], ["Ga", 0.1606, 0.3133, 0.5659], ["Ga", 0.3304, 0.6633, 0.5653], ["Ga", 0.3348, 0.1683, 0.5636], ["Ga", 0.5004, 0.502, 0.5647], ["Ga", 0.666, 0.834, 0.5643], ["Ga", 0.4965, 0.9963, 0.5662], ["Ga", 0.6623, 0.3346, 0.5673], ["Ga", 0.8356, 0.6722, 0.5672], ["Ga", 0.8294, 0.1687, 0.5694], ["N", 0.1652, 0.6683, 0.5521], ["N", 0.3357, 0.0003, 0.5525], ["N", 0.1714, 0.1641, 0.5486], ["N", 0.3268, 0.4926, 0.5551], ["N", 0.498, 0.8318, 0.5526], ["N", 0.5001, 0.3367, 0.5521], ["N", 0.6671, 0.6674, 0.5513], ["N", 0.8313, 0.0051, 0.5536], ["N", 0.6636, 0.1671, 0.5552], ["N", 0.8339, 0.5023, 0.5536], ["N", 0.0003, 0.841, 0.555], ["N", 0.0009, 0.3318, 0.5536], ["Ga", 0.1674, 0.6683, 0.5129], ["Ga", 0.3339, 0.0003, 0.5135], ["Ga", 0.1674, 0.1663, 0.5114], ["Ga", 0.3322, 0.4983, 0.5141], ["Ga", 0.5002, 0.8337, 0.5134], ["Ga", 0.4997, 0.3336, 0.5133], ["Ga", 0.667, 0.6668, 0.513], ["Ga", 0.8334, 0.001, 0.514], ["Ga", 0.6664, 0.1666, 0.5146], ["Ga", 0.8318, 0.5006, 0.5135], ["Ga", 0.0002, 0.8348, 0.5145], ["Ga", 0.0001, 0.3315, 0.5135], ["N", 0.0, 0.5, 0.5007], ["N", 0.1667, 0.8333, 0.5007], ["N", 0.0, 0.0, 0.5007], ["N", 0.1667, 0.3333, 0.5007], ["N", 0.3333, 0.6667, 0.5007], ["N", 0.3333, 0.1667, 0.5007], ["N", 0.5, 0.5, 0.5007], ["N", 0.6667, 0.8333, 0.5007], ["N", 0.5, 0.0, 0.5007], ["N", 0.6667, 0.3333, 0.5007], ["N", 0.8333, 0.6667, 0.5007], ["N", 0.8333, 0.1667, 0.5007], ["Ga", 0.0, 0.5, 0.4612], ["Ga", 0.1667, 0.8333, 0.4612], ["Ga", 0.0, 0.0, 0.4612], ["Ga", 0.1667, 0.3333, 0.4612], ["Ga", 0.3333, 0.6667, 0.4612], ["Ga", 0.3333, 0.1667, 0.4612], ["Ga", 0.5, 0.5, 0.4612], ["Ga", 0.6667, 0.8333, 0.4612], ["Ga", 0.5, 0.0, 0.4612], ["Ga", 0.6667, 0.3333, 0.4612], ["Ga", 0.8333, 0.6667, 0.4612], ["Ga", 0.8333, 0.1667, 0.4612], ["N", 0.1667, 0.6667, 0.4483], ["N", 0.3333, 1.0, 0.4483], ["N", 0.1667, 0.1667, 0.4483], ["N", 0.3333, 0.5, 0.4483], ["N", 0.5, 0.8333, 0.4483], ["N", 0.5, 0.3333, 0.4483], ["N", 0.6667, 0.6667, 0.4483], ["N", 0.8333, 1.0, 0.4483], ["N", 0.6667, 0.1667, 0.4483], ["N", 0.8333, 0.5, 0.4483], ["N", 0.0, 0.8333, 0.4483], ["N", 1.0, 0.3333, 0.4483], ["Ga", 0.1667, 0.6667, 0.4088], ["Ga", 0.3333, 1.0, 0.4088], ["Ga", 0.1667, 0.1667, 0.4088], ["Ga", 0.3333, 0.5, 0.4088], ["Ga", 0.5, 0.8333, 0.4088], ["Ga", 0.5, 0.3333, 0.4088], ["Ga", 0.6667, 0.6667, 0.4088], ["Ga", 0.8333, 1.0, 0.4088], ["Ga", 0.6667, 0.1667, 0.4088], ["Ga", 0.8333, 0.5, 0.4088], ["Ga", 0.0, 0.8333, 0.4088], ["Ga", 1.0, 0.3333, 0.4088], ["N", 0.0, 0.5, 0.3959], ["N", 0.1667, 0.8333, 0.3959], ["N", 0.0, 0.0, 0.3959], ["N", 0.1667, 0.3333, 0.3959], ["N", 0.3333, 0.6667, 0.3959], ["N", 0.3333, 0.1667, 0.3959], ["N", 0.5, 0.5, 0.3959], ["N", 0.6667, 0.8333, 0.3959], ["N", 0.5, 0.0, 0.3959], ["N", 0.6667, 0.3333, 0.3959], ["N", 0.8333, 0.6667, 0.3959], ["N", 0.8333, 0.1667, 0.3959], ["Ga", 0.0, 0.5, 0.3565], ["Ga", 0.1667, 0.8333, 0.3565], ["Ga", 0.0, 0.0, 0.3565], ["Ga", 0.1667, 0.3333, 0.3565], ["Ga", 0.3333, 0.6667, 0.3565], ["Ga", 0.3333, 0.1667, 0.3565], ["Ga", 0.5, 0.5, 0.3565], ["Ga", 0.6667, 0.8333, 0.3565], ["Ga", 0.5, 0.0, 0.3565], ["Ga", 0.6667, 0.3333, 0.3565], ["Ga", 0.8333, 0.6667, 0.3565], ["Ga", 0.8333, 0.1667, 0.3565], ["N", 0.1667, 0.6667, 0.3435], ["N", 0.3333, 1.0, 0.3435], ["N", 0.1667, 0.1667, 0.3435], ["N", 0.3333, 0.5, 0.3435], ["N", 0.5, 0.8333, 0.3435], ["N", 0.5, 0.3333, 0.3435], ["N", 0.6667, 0.6667, 0.3435], ["N", 0.8333, 1.0, 0.3435], ["N", 0.6667, 0.1667, 0.3435], ["N", 0.8333, 0.5, 0.3435], ["N", 0.0, 0.8333, 0.3435], ["N", 1.0, 0.3333, 0.3435], ["H", 0.3333, 1.0, 0.323], ["H", 0.1667, 0.1667, 0.323], ["H", 0.3333, 0.5, 0.323], ["H", 0.5, 0.8333, 0.323], ["H", 0.6667, 0.6667, 0.323], ["H", 0.6667, 0.1667, 0.323], ["H", 0.8333, 0.5, 0.323], ["H", 0.0, 0.8333, 0.323], ["H", 1.0, 0.3333, 0.323], ["Ga", 0.0023, 0.4963, 0.003], ["Ga", 0.1652, 0.8344, 0.0031], ["Ga", 0.0033, 0.0017, 0.9988], ["Ga", 0.1587, 0.3276, 0.998], ["Ga", 0.3378, 0.6739, 0.9971], ["Ga", 0.3285, 0.1669, 0.9996], ["Ga", 0.4936, 0.4921, 0.0022], ["Ga", 0.6619, 0.8424, 0.9977], ["Ga", 0.4924, 0.0021, 0.0009], ["Ga", 0.6747, 0.3304, 0.0004], ["Ga", 0.8296, 0.6639, 0.0024], ["Ga", 0.8372, 0.1625, 0.0011], ["N", 0.17, 0.6647, 0.0132], ["N", 0.3313, 0.0057, 0.015], ["N", 0.1646, 0.1668, 0.0143], ["N", 0.3298, 0.4996, 0.0105], ["N", 0.4986, 0.8369, 0.0131], ["N", 0.5057, 0.3325, 0.0124], ["N", 0.6604, 0.6674, 0.0103], ["N", 0.8323, 0.9918, 0.0133], ["N", 0.6675, 0.1631, 0.0128], ["N", 0.8355, 0.5023, 0.0143], ["N", 0.9935, 0.83, 0.0131], ["N", 0.9992, 0.3294, 0.0146], ["Ga", 0.1681, 0.6663, 0.0524], ["Ga", 0.3339, 0.0019, 0.0532], ["Ga", 0.1661, 0.1666, 0.0524], ["Ga", 0.3308, 0.4996, 0.0515], ["Ga", 0.4998, 0.8338, 0.0521], ["Ga", 0.5002, 0.3317, 0.0523], ["Ga", 0.6658, 0.6681, 0.052], ["Ga", 0.8336, 0.9984, 0.0521], ["Ga", 0.6669, 0.1659, 0.0523], ["Ga", 0.8337, 0.5001, 0.0532], ["Ga", 0.9995, 0.8343, 0.0526], ["Ga", 0.0004, 0.332, 0.053], ["N", 0.0, 0.5, 0.0653], ["N", 0.1667, 0.8333, 0.0653], ["N", 0.0, 0.0, 0.0653], ["N", 0.1667, 0.3333, 0.0653], ["N", 0.3333, 0.6667, 0.0653], ["N", 0.3333, 0.1667, 0.0653], ["N", 0.5, 0.5, 0.0653], ["N", 0.6667, 0.8333, 0.0653], ["N", 0.5, 0.0, 0.0653], ["N", 0.6667, 0.3333, 0.0653], ["N", 0.8333, 0.6667, 0.0653], ["N", 0.8333, 0.1667, 0.0653], ["Ga", 0.0, 0.5, 0.1048], ["Ga", 0.1667, 0.8333, 0.1048], ["Ga", 0.0, 0.0, 0.1048], ["Ga", 0.1667, 0.3333, 0.1048], ["Ga", 0.3333, 0.6667, 0.1048], ["Ga", 0.3333, 0.1667, 0.1048], ["Ga", 0.5, 0.5, 0.1048], ["Ga", 0.6667, 0.8333, 0.1048], ["Ga", 0.5, 0.0, 0.1048], ["Ga", 0.6667, 0.3333, 0.1048], ["Ga", 0.8333, 0.6667, 0.1048], ["Ga", 0.8333, 0.1667, 0.1048], ["N", 0.1667, 0.6667, 0.1177], ["N", 0.3333, 1.0, 0.1177], ["N", 0.1667, 0.1667, 0.1177], ["N", 0.3333, 0.5, 0.1177], ["N", 0.5, 0.8333, 0.1177], ["N", 0.5, 0.3333, 0.1177], ["N", 0.6667, 0.6667, 0.1177], ["N", 0.8333, 1.0, 0.1177], ["N", 0.6667, 0.1667, 0.1177], ["N", 0.8333, 0.5, 0.1177], ["N", 0.0, 0.8333, 0.1177], ["N", 1.0, 0.3333, 0.1177], ["Ga", 0.1667, 0.6667, 0.1572], ["Ga", 0.3333, 1.0, 0.1572], ["Ga", 0.1667, 0.1667, 0.1572], ["Ga", 0.3333, 0.5, 0.1572], ["Ga", 0.5, 0.8333, 0.1572], ["Ga", 0.5, 0.3333, 0.1572], ["Ga", 0.6667, 0.6667, 0.1572], ["Ga", 0.8333, 1.0, 0.1572], ["Ga", 0.6667, 0.1667, 0.1572], ["Ga", 0.8333, 0.5, 0.1572], ["Ga", 0.0, 0.8333, 0.1572], ["Ga", 1.0, 0.3333, 0.1572], ["N", 0.0, 0.5, 0.1701], ["N", 0.1667, 0.8333, 0.1701], ["N", 0.0, 0.0, 0.1701], ["N", 0.1667, 0.3333, 0.1701], ["N", 0.3333, 0.6667, 0.1701], ["N", 0.3333, 0.1667, 0.1701], ["N", 0.5, 0.5, 0.1701], ["N", 0.6667, 0.8333, 0.1701], ["N", 0.5, 0.0, 0.1701], ["N", 0.6667, 0.3333, 0.1701], ["N", 0.8333, 0.6667, 0.1701], ["N", 0.8333, 0.1667, 0.1701], ["Ga", 0.0, 0.5, 0.2096], ["Ga", 0.1667, 0.8333, 0.2096], ["Ga", 0.0, 0.0, 0.2096], ["Ga", 0.1667, 0.3333, 0.2096], ["Ga", 0.3333, 0.6667, 0.2096], ["Ga", 0.3333, 0.1667, 0.2096], ["Ga", 0.5, 0.5, 0.2096], ["Ga", 0.6667, 0.8333, 0.2096], ["Ga", 0.5, 0.0, 0.2096], ["Ga", 0.6667, 0.3333, 0.2096], ["Ga", 0.8333, 0.6667, 0.2096], ["Ga", 0.8333, 0.1667, 0.2096], ["N", 0.1667, 0.6667, 0.2225], ["N", 0.3333, 1.0, 0.2225], ["N", 0.1667, 0.1667, 0.2225], ["N", 0.3333, 0.5, 0.2225], ["N", 0.5, 0.8333, 0.2225], ["N", 0.5, 0.3333, 0.2225], ["N", 0.6667, 0.6667, 0.2225], ["N", 0.8333, 1.0, 0.2225], ["N", 0.6667, 0.1667, 0.2225], ["N", 0.8333, 0.5, 0.2225], ["N", 0.0, 0.8333, 0.2225], ["N", 1.0, 0.3333, 0.2225], ["H", 0.3333, 1.0, 0.2431], ["H", 0.1667, 0.1667, 0.2431], ["H", 0.3333, 0.5, 0.2431], ["H", 0.5, 0.8333, 0.2431], ["H", 0.6667, 0.6667, 0.2431], ["H", 0.6667, 0.1667, 0.2431], ["H", 0.8333, 0.5, 0.2431], ["H", 0.0, 0.8333, 0.2431], ["H", 1.0, 0.3333, 0.2431], ["B", 0.9235, 0.3075, 0.6257], ["O", 0.264, 0.3218, 0.7621], ["B", 0.7372, 0.0851, 0.7468], ["N", 0.9509, 0.453, 0.7587], ["N", 0.6075, 0.6797, 0.9288], ["B", 0.9139, 0.5068, 0.9048], ["B", 0.2005, 0.9262, 0.6235], ["N", 0.0459, 0.8596, 0.6663], ["N", 0.7206, 0.0647, 0.9218], ["B", 0.1684, 0.1095, 0.608], ["B", 0.9709, 0.8217, 0.7406], ["B", 0.5255, 0.2043, 0.9046], ["B", 0.426, 0.2763, 0.9458], ["O", 0.4656, 0.9342, 0.6048], ["B", 0.897, 0.4793, 0.8521], ["O", 0.8297, 0.5176, 0.7911], ["N", 0.8917, 0.9007, 0.7376], ["N", 0.5397, 0.4352, 0.9495], ["B", 0.8971, 0.6612, 0.9402], ["N", 0.6461, 0.3778, 0.6031], ["B", 0.3957, 0.4217, 0.7742], ["O", 0.462, 0.0041, 0.9644], ["N", 0.0528, 0.3071, 0.6335], ["N", 0.0042, 0.7946, 0.7658], ["O", 0.6504, 0.8135, 0.6632], ["N", 0.9011, 0.4145, 0.6347], ["B", 0.8925, 0.9685, 0.8132], ["O", 0.9683, 0.2386, 0.922], ["B", 0.7387, 0.0354, 0.9491], ["B", 0.9998, 0.2019, 0.6128], ["B", 0.5768, 0.0031, 0.9127], ["B", 0.8416, 0.9037, 0.7115], ["O", 0.8399, 0.8861, 0.9351], ["B", 0.5492, 0.8445, 0.6579], ["B", 0.2204, 0.6232, 0.7354], ["O", 0.3845, 0.7073, 0.9609], ["B", 0.5345, 0.877, 0.7268], ["O", 0.8022, 0.2238, 0.7416], ["O", 0.2153, 0.3624, 0.718], ["B", 0.0775, 0.5384, 0.7742], ["B", 0.9657, 0.8097, 0.6905], ["B", 0.3546, 0.8113, 0.6867], ["B", 0.5241, 0.6413, 0.7461], ["N", 0.3114, 0.4958, 0.6504], ["N", 0.7245, 0.3741, 0.9628], ["B", 0.8123, 0.4364, 0.6536], ["O", 0.3028, 0.1626, 0.5997], ["N", 0.0553, 0.0232, 0.9614], ["B", 0.1827, 0.8711, 0.6673], ["O", 0.8963, 0.9519, 0.6501], ["B", 0.9733, 0.8402, 0.7893], ["B", 0.8325, 0.4742, 0.765], ["B", 0.3234, 0.8104, 0.606], ["O", 0.6845, 0.8152, 0.8682], ["B", 0.7005, 0.8122, 0.9392], ["N", 0.8493, 0.1403, 0.9643], ["O", 0.7968, 0.0287, 0.7626], ["O", 0.9162, 0.5468, 0.6688], ["O", 0.7301, 0.4585, 0.7479], ["B", 0.9372, 0.5618, 0.8087], ["O", 0.7866, 0.619, 0.9598], ["N", 0.5929, 0.5708, 0.7334], ["O", 0.2699, 0.7494, 0.8877], ["B", 0.8685, 0.4414, 0.9545], ["N", 0.7826, 0.6535, 0.6045], ["N", 0.9074, 0.5866, 0.8367], ["B", 0.573, 0.7638, 0.852], ["B", 0.843, 0.1684, 0.9085], ["B", 0.5468, 0.0244, 0.6268], ["N", 0.4307, 0.5109, 0.6934], ["B", 0.8682, 0.9593, 0.7619], ["B", 0.6661, 0.5131, 0.606], ["O", 0.8606, 0.7604, 0.8579], ["O", 0.3643, 0.398, 0.8044], ["N", 0.2737, 0.8861, 0.9261], ["N", 0.9988, 0.8004, 0.9362], ["B", 0.8117, 0.8543, 0.8547], ["B", 0.9682, 0.9101, 0.9443], ["N", 0.0196, 0.792, 0.7149], ["N", 0.2099, 0.5713, 0.7624], ["O", 0.8084, 0.9832, 0.6956], ["B", 0.434, 0.6927, 0.8255], ["B", 0.5284, 0.3623, 0.8686], ["N", 0.3217, 0.6417, 0.8068], ["N", 0.6425, 0.8819, 0.9578], ["B", 0.626, 0.2945, 0.6262], ["O", 0.0363, 0.2855, 0.7508], ["N", 0.8998, 0.5396, 0.93], ["B", 0.8714, 0.3142, 0.8692], ["N", 0.1445, 0.5491, 0.6535], ["B", 0.0073, 0.521, 0.6532], ["B", 0.1446, 0.8361, 0.9411], ["B", 0.4253, 0.4012, 0.826], ["B", 0.7934, 0.8978, 0.6714], ["N", 0.8751, 0.9747, 0.8387], ["O", 0.987, 0.8023, 0.8155], ["N", 0.1987, 0.8504, 0.9675], ["N", 0.0703, 0.5773, 0.8016], ["N", 0.4352, 0.5767, 0.7682], ["N", 0.6655, 0.3635, 0.6528], ["B", 0.0078, 0.932, 0.6466], ["B", 0.6727, 0.6906, 0.6047], ["N", 0.4769, 0.8602, 0.9198], ["B", 0.4048, 0.4673, 0.6658], ["B", 0.3087, 0.4905, 0.7091], ["N", 0.8664, 0.191, 0.6063], ["B", 0.3361, 0.8275, 0.9098], ["N", 0.1177, 0.2764, 0.961], ["B", 0.3284, 0.602, 0.7791], ["N", 0.079, 0.1609, 0.5959], ["B", 0.6803, 0.4692, 0.9562], ["O", 0.5498, 0.5437, 0.6031], ["O", 0.8382, 0.1961, 0.8816], ["O", 0.8352, 0.8037, 0.6911], ["B", 0.1375, 0.7705, 0.7126], ["B", 0.5539, 0.5222, 0.7064], ["O", 0.5891, 0.9772, 0.6473], ["B", 0.5852, 0.4114, 0.6676], ["O", 0.8682, 0.3466, 0.8427], ["O", 0.4502, 0.2009, 0.928], ["N", 0.3973, 0.7589, 0.6631], ["B", 0.4896, 0.8103, 0.9462], ["N", 0.4285, 0.7325, 0.8534], ["O", 0.6051, 0.0074, 0.7375], ["O", 0.6647, 0.8042, 0.601], ["O", 0.2759, 0.9395, 0.6465], ["O", 0.5844, 0.1577, 0.6215], ["O", 0.2809, 0.5975, 0.7136], ["B", 0.1939, 0.6292, 0.8181], ["O", 0.1687, 0.7108, 0.7331], ["O", 0.4483, 0.8712, 0.7065], ["B", 0.9345, 0.3219, 0.7494], ["B", 0.1642, 0.4313, 0.6445], ["B", 0.1618, 0.1731, 0.9595], ["O", 0.5485, 0.7677, 0.7351], ["O", 0.5374, 0.0875, 0.8999], ["O", 0.5724, 0.7231, 0.8246], ["O", 0.3146, 0.6872, 0.6012], ["O", 0.9818, 0.4576, 0.9666], ["O", 0.1896, 0.6606, 0.8449], ["N", 0.2111, 0.841, 0.6033], ["N", 0.9164, 0.9372, 0.7876], ["B", 0.9785, 0.2245, 0.9497], ["B", 0.1731, 0.3271, 0.7449], ["B", 0.9195, 0.723, 0.8375], ["N", 0.2218, 0.8108, 0.6883], ["B", 0.2964, 0.618, 0.657], ["B", 0.6143, 0.4748, 0.7512], ["O", 0.6285, 0.4726, 0.692], ["N", 0.5784, 0.3188, 0.8875], ["O", 0.4719, 0.4033, 0.6543], ["N", 0.9159, 0.4566, 0.8811], ["B", 0.554, 0.5541, 0.9366], ["N", 0.311, 0.2206, 0.9639], ["B", 0.3314, 0.9252, 0.9541], ["N", 0.1047, 0.9834, 0.6234], ["O", 0.5132, 0.4004, 0.7693], ["N", 0.4749, 0.4066, 0.8499], ["B", 0.3007, 0.7161, 0.863]]}, "definitions": "The barrier for holes is the channel's valence edge less the insulator's, and that for electrons is the insulator's conduction edge less the channel's. By our own rule, the glass's valence edge passes over one filled level for every 20 anions, which in oxides usually puts it 0.2 to 0.7 eV under the highest, and with nitrogen can put it further. Its conduction edge passes over up to as many empty levels that are spread over fewer than ten atoms.", "notes_on_the_results": {"why_null": "Most of this design's stacks have no gap, so charge can cross their interfaces and pin the line-up. The mean barriers are left null, as are those of each stack with no gap."}, "run_times": ["r²SCAN and HSE06 on the channel's crystal (4 atoms): 11 s on 16 vCPUs (Intel Xeon).", "melt, quench and vibrations of the glass with PET-MAD, 6 runs (143 atoms): 3,389 to 4,560 s each on 4 vCPUs (AMD EPYC).", "r²SCAN relaxation of the glass in the DFT code, 6 runs (143 atoms): 222 to 706 s each on 16 vCPUs (AMD EPYC).", "levels of the glass in the DFT code, once with HSE06 and twice with dielectric-dependent PBE0, 6 runs (143 atoms): 237 to 457 s each on 16 vCPUs (AMD EPYC, Intel Xeon).", "melt and quench of the insulator on the channel with PET-MAD, 10 runs (327 atoms): 927 to 4,980 s each on 16 vCPUs (AMD EPYC, Intel Xeon).", "r²SCAN relaxation of the stack in the DFT code, 10 runs (417 atoms): 541 to 2,283 s each on 16 vCPUs (AMD EPYC, Intel Xeon)."]}